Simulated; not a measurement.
{"formula": "ZnGaSn", "space_group": "F-43m", "property": "optical response and colour of a metal", "method": {"name": "r²SCAN", "program": "dft", "known_error": "In our tests on 21 metals, its reflectance near 633 nm missed the measured one by 4 percentage points in the median, but by 19 to 28 in copper, TiN and AuAl₂, and in an earlier test by 38 in VN."}, "notes": ["The spectrum is that of independent particles, without local fields or spin–orbit coupling. The free electrons' damping isn't calculated, but taken as 0.1 eV. The transitions between bands are smeared by 0.1 eV, and their lifetimes, which would smooth peaks and dips, are left out.", "A reflectance is a flat surface's at normal incidence, and the colour is that of its mirror reflection in daylight. They and ε are means over polarisations. The film is free-standing and has that mean ε, and the sunlight is AM1.5G. The sphere is far smaller than the wavelength, and a value for a range is a mean over photon energy.", "The lowest plasmon is taken as the first energy at which ε₁ rises through zero with an ε₂ under 2, or under 5 if that zero is sharp. The strongest peak of energy loss can lie far higher. Over 8 eV ε₁ often grazes zero, so the plasmon can be many eV wide, and another zero could have counted. Its energy hasn't been tested against measurement.", "The remaining notes are on the crystal's structure and ground state.", "r²SCAN puts grey tin, the reference for Sn, about 0.1 eV per atom too far below white tin, the metal (against the real difference in Mehl et al., arXiv:2010.07168). So a metal's formation energy can be about 0.1 eV too high for each Sn atom, as our fit to measured intermetallics also finds, with a wide scatter. That changes its energy above the hull only where elemental Sn is a competing phase."], "values": {"unscreened_plasma_energy_of_free_electrons_eV": 9.54, "lowest_plasmon_eV": 13.22, "interband_onset_eV": null, "reflectance_percent": {"450 nm": 84, "550 nm": 86, "633 nm": 85, "650 nm": 84}, "permittivity_at_633_nm": {"ε1": -34, "ε2": 19}, "interband_ε2": {"0.5 eV": 33, "0.75 eV": 49, "1 eV": 62, "1.25 eV": 42, "1.5 eV": 24, "2 eV": 16, "3 eV": 5.0, "5 eV": 3.1}, "plasmonic_quality_−ε1/ε2_at_633_nm": 1.8, "colour_CIELAB": {"L*": 94, "a*": -1, "b*": 2, "C*": 2}, "sunlight_absorbed_by_an_opaque_piece_percent": 15, "daylight_through_a_10_nm_film_percent": 18, "absorption_of_a_small_sphere_in_water_um2_per_um3": {"400 to 700 nm": 9.9, "700 to 1350 nm": 1.3}, "mean_interband_ε2_from_800_to_2500_nm": 44}, "structure": {"cell": {"a": 6.36}, "sites": [["Zn", "4a", 0, 0, 0], ["Ga", "4c", 0.25, 0.25, 0.25], ["Sn", "4d", 0.75, 0.75, 0.75]], "relaxed_in": "r²SCAN", "starting_structure": "a calculated one from the Alexandria database"}, "ground_state": {"method": "r²SCAN", "program": "dft", "energy_above_hull_meV_per_atom": 118, "magnetic_order": "none"}, "notes_on_the_results": {"notes": ["With the transitions between bands, the lowest plasmon lies at 13.22 eV, where the mean ε₁ rises through zero and ε₂, with the free electrons' part, is 0.33.", "Up to 8 eV, the mean ε₂ of the transitions between bands has local peaks of 64 at 0.9 eV and 12 at 3.6 eV. It is already over 1 at 0.3 eV, the lowest energy that is looked at, so no onset is given. A clear window, in which it stays under 1 just above the plasmon, is looked for only where the plasmon lies under 5 eV.", "Between 0.5 and 5 eV, a small sphere of it in water absorbs with its most prominent peak at 3.10 eV, where its cross-section for each volume is 40 μm² per μm³ and ε is −6.7 + 6.9i. By 5 eV that cross-section has risen further, to 65. The sphere's plasmon needs ε₁ near −3.5 and a small ε₂."]}, "run_times": {"this_property": ["r²SCAN single point with independent-particle optics (3 atoms, 1,024 k-points, 39 bands, k·p interpolation between the k-points): 25 s on 4 vCPUs (AMD EPYC)."]}}